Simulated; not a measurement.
{"formula": "Li4ZrRuO6", "space_group": "C2", "property": "refractive index and optical absorption", "method": {"name": "r²SCAN by independent particles, moved to HSE06's gap, without excitons, local fields, phonons or spin–orbit coupling", "program": "dft", "known_error": "We have no test on magnets, and in our tests on 54 other crystals with direct gaps over 1.2 eV, it missed the refractive index measured below the gap by 3% on average."}, "notes": ["The onsets share the error of HSE06's gap. In our one test on a magnet of a 4d or 5d metal HSE06's gap was about 2 eV wider than the measured one, and in 44 magnetic insulators of 3d metals it missed by 0.7 eV on average.", "The remaining notes are on the crystal's structure and ground state.", "r²SCAN can choose the wrong magnetic order, or give one to a crystal that really has none."], "caution": "Some of these results are doubtful; see the notes after them.", "structure": {"cell": {"a": 5.201, "b": 9.023, "c": 5.179, "beta": 109.11}, "sites": [["Li", "2a", 0, 0, 0], ["Li", "2a", 0, 0.3145, 0], ["Li", "2a", 0, 0.6872, 0], ["Li", "2b", 0, 0.1666, 0.5], ["Zr", "2b", 0, 0.4977, 0.5], ["Ru", "2b", 0, 0.8347, 0.5], ["O", "4c", 0.2458, 0.8349, 0.2629], ["O", "4c", 0.2414, 0.9863, 0.7389], ["O", "4c", 0.2306, 0.6714, 0.7356]], "relaxed_in": "r²SCAN", "starting_structure": "a calculated one from the Open Quantum Materials Database"}, "values": {"refractive_index_at_long_wavelengths": 2.11, "electronic_permittivity": 4.46, "refractive_index_at_589_nm": 2.31, "refractive_index_at_589_nm_by_polarisation": {"nearly perpendicular to the ab plane": 2.07, "at 9° from a": 2.29, "along b": 2.57}, "birefringence_at_long_wavelengths": 0.168, "birefringence_at_589_nm": 0.493, "abbe_number": null, "onset_of_direct_absorption_at_1_per_μm_eV": 1.95, "onset_above_band_gap_eV": 0.17, "onset_of_direct_absorption_at_10_per_μm_eV": 2.31, "direct_absorption_at_589_nm_per_μm": 3.5, "efficiency_of_an_ideal_solar_cell_0.5_μm_thick_by_direct_absorption_percent": 16.9}, "ground_state": {"method": "r²SCAN", "program": "dft", "energy_above_hull_meV_per_atom": 34, "magnetic_order": "antiferromagnetic"}, "notes_on_the_results": {"notes": ["Every transition is moved up by 1.49 eV, which makes the least direct gap 1.78 eV, as in HSE06. That is also its band gap.", "The transition across r²SCAN's least direct gap is forbidden or nearly so: its Kane energy 2|p|²/m is under 0.01 eV. No transition at that point up to 3.0 eV higher has a mean Kane energy of 1 eV.", "Some polarisation reaches 1 per μm at 1.93 eV, and each has done so by 2.62 eV. But they don't all reach it at once until 3.27 eV.", "Up to 9 eV, the mean ε₂, smoothed by 0.1 eV, has 5 peaks, of which the lowest in energy and the most prominent are 1.2 at 2.2 eV, 3.1 at 4.8 eV, 6.0 at 7.1 eV and 5.7 at 8.0 eV.", "Light of 589 nm lies above the direct gap, so the index there is the real part of a complex one, which we haven't tested and which can change fast with the wavelength. The mean index doesn't rise from 656 nm to 486, where it is 2.27 and 2.09, so it has no Abbe number.", "The mean indices, the absorption, its onsets and the efficiency are from n and k averaged over the three principal polarisations, whose permittivities are the eigenvalues of the complex tensor. The electronic permittivity is the mean of those eigenvalues in the static limit, and so needn't be the mean index squared. At 589 nm the three polarisations have indices of 2.08, 2.29 and 2.57, and coefficients 4πk/λ of 0.24, 5.8 and 4.4 per μm. The onsets that are given for single polarisations are for linear ones, which needn't be these. Where the polarisations differ much, a real film or powder can be far from their mean, depending on its grains' size and orientation.", "Sunlight (AM1.5G) offers 20.1 mA/cm² above the band gap of 1.78 eV, of which a film 500 nm thick on a mirror, with no reflection at its front, absorbs 12.5. With only the radiative loss of a perfect absorber with that gap, a film's efficiency would be 16.9%. That is as uncertain as the absorption near the edge.", "The shift exceeds the gap that it corrects, so the strength of the absorption near the edge is uncertain. Where that absorption is strong, the index is uncertain too, even at long wavelengths. A first run for the transitions at the least direct gap, which isn't listed, settled in another electronic state. It was repeated from the ground state's saved density, and its time includes finding that density again. That density is from an SCF without the optical output, with a smearing of 0.05 eV, starting moments of up to 1.14 μB (the ground state's reach 1.14) and the setting algorithm: direct_min, after 3 other starts had missed the state. The listed iterations are the optical run's alone. In a magnet one shift for all transitions is crude, and those within an ion's own shell, which colour many such crystals, are missing.", "HSE06 can hold up moments and open a false gap in a compound of a 4d or 5d metal that is really a metal, as many ruthenates and molybdates are.", "The remaining notes are on the crystal's structure and ground state.", "Without a U, the gap in r²SCAN of a compound with moments on an open d shell can be several times too narrow.", "The ground state leaves out spin–orbit coupling, which is strong on Ru, and can change or remove the moments, and with them the order and any gap."]}, "run_times": {"this_property": ["HSE06 single point (24 atoms, 32 k-points, spin-polarised): 45 s on 16 vCPUs (Intel Xeon).", "r²SCAN single point with independent-particle optics (24 atoms, 432 k-points, 154 bands, k·p interpolation between the k-points, spin-polarised): 4.0 min on 16 vCPUs (Intel Xeon).", "r²SCAN single point with independent-particle optics (24 atoms, 432 k-points, 1 k-point for the optics, 47 empty bands, spin-polarised): 18 min on 16 vCPUs (Intel Xeon).", "Together these used 6.0 vCPU-hours."]}}